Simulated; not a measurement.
{"formula": "AgCr2O6", "space_group": "P-1", "property": "electric field gradients and quadrupole couplings", "method": {"name": "r²SCAN+U (U = 1 eV on Cr)", "program": "dft", "known_error": "In our tests on 74 crystals, none a known magnet or with a U, 83 quadrupole couplings lay typically 10% from the measured ones, but small ones can be far off, and in four salts with nearly degenerate d orbitals Fe's Mössbauer splittings were mostly 1.6 to 3 times too large."}, "notes": ["The gradients are for atoms at rest. Vzz is the tensor's principal value of largest size. A coupling is the size of eQVzz/h, for the isotope's tabulated quadrupole moment Q (Stone, IAEA, INDC(NDS)-0833, 2021). A site's number counts its element's sites in the structure's order.", "The gradients are those of the magnetic state, whose order, uneven filling of the orbitals or slight distortion can give a site a gradient or an asymmetry that the structure's symmetry forbids. Where it makes a site's atoms differ, the largest is given. An NQR line leaves out the hyperfine field of that order, which would split it.", "The remaining notes are on the crystal's structure and ground state.", "r²SCAN+U can choose the wrong magnetic order, or give one to a crystal that really has none."], "caution": "Some of these results are doubtful; see the notes after them.", "values": {"sites": {"Ag": {"Vzz_1e21_V_per_m2": -3.53, "asymmetry": 0.78}, "Cr1": {"Vzz_1e21_V_per_m2": -4.7, "asymmetry": 0.81, "isotope": "53Cr", "quadrupole_coupling_size_MHz": 17.0, "highest_NQR_line_MHz": 9.4}, "Cr2": {"Vzz_1e21_V_per_m2": -2.79, "asymmetry": 0.87, "isotope": "53Cr", "quadrupole_coupling_size_MHz": 10.1, "highest_NQR_line_MHz": 5.66}, "O1": {"Vzz_1e21_V_per_m2": 5.7, "asymmetry": 0.27, "Vzz_axis": "at 19° to its shortest bond (to Cr)", "isotope": "17O", "quadrupole_coupling_size_MHz": 3.53, "highest_NQR_line_MHz": 1.04}, "O2": {"Vzz_1e21_V_per_m2": -5.37, "asymmetry": 0.22, "Vzz_axis": "at 71° to its shortest bond (to Cr)", "isotope": "17O", "quadrupole_coupling_size_MHz": 3.32, "highest_NQR_line_MHz": 0.988}, "O3": {"Vzz_1e21_V_per_m2": -5.64, "asymmetry": 0.4, "Vzz_axis": "at 79° to its shortest bond (to Cr)", "isotope": "17O", "quadrupole_coupling_size_MHz": 3.49, "highest_NQR_line_MHz": 1.02}, "O4": {"Vzz_1e21_V_per_m2": 4.33, "asymmetry": 0.57, "Vzz_axis": "at 22° to its shortest bond (to Cr)", "isotope": "17O", "quadrupole_coupling_size_MHz": 2.68, "highest_NQR_line_MHz": 0.76}, "O5": {"Vzz_1e21_V_per_m2": -6.73, "asymmetry": 0.48, "Vzz_axis": "at 77° to its shortest bond (to Cr)", "isotope": "17O", "quadrupole_coupling_size_MHz": 4.16, "highest_NQR_line_MHz": 1.2}, "O6": {"Vzz_1e21_V_per_m2": 5.78, "asymmetry": 0.61, "Vzz_axis": "at 18° to its shortest bond (to Cr)", "isotope": "17O", "quadrupole_coupling_size_MHz": 3.58, "highest_NQR_line_MHz": 1.01}}}, "structure": {"cell": {"a": 5.581, "b": 7.108, "c": 7.19, "alpha": 83.53, "beta": 76.65, "gamma": 76.24}, "sites": [["Ag", "2i", 0.2455, 0.0983, 0.4012], ["Cr", "2i", 0.2296, 0.1944, 0.8879], ["Cr", "2i", 0.2743, 0.6129, 0.2838], ["O", "2i", 0.0456, 0.628, 0.1578], ["O", "2i", 0.1739, 0.7743, 0.4407], ["O", "2i", 0.18, 0.0949, 0.1018], ["O", "2i", 0.325, 0.4013, 0.39], ["O", "2i", 0.3297, 0.0523, 0.7113], ["O", "2i", 0.4549, 0.3458, 0.8636]], "relaxed_in": "r²SCAN+U (U = 1 eV on Cr)", "starting_structure": "a calculated one from the Alexandria database"}, "ground_state": {"method": "r²SCAN+U", "program": "dft", "energy_above_hull_meV_per_atom": 77, "magnetic_order": "ferromagnetic", "kind_of_order_is_decided_in_this_method": false}, "notes_on_the_results": {"notes": ["By Löwdin's projections, O1's p orbital along the axis of Vzz holds 1.51 electrons, and the two across it 1.65 each on average; O5's p orbital along the axis of Vzz holds 1.70 electrons, and the two across it 1.52 each on average; O6's p orbital along the axis of Vzz holds 1.51 electrons, and the two across it 1.65 each on average. These counts move charge from anions to cations, so they compare only between sites with like neighbours, and to about 0.03 electron. In our tests an imbalance of under 0.2 electron followed the gradient poorly.", "Where the asymmetry is near 1, Vzz's sign and axis say little.", "The remaining notes are on the crystal's structure and ground state.", "The magnetic order is undecided, since the lowest states are too close to rank with confidence.", "The gap depends on the order: in r²SCAN+U and on the same k-points, another state, with opposed spins and no net moment, has a gap that is 0.11 eV wider.", "The electrons with a U may settle in several states, and this is the lowest that a search found in this cell.", "In our tests on oxides of tetravalent or pentavalent Cr, so narrow a gap in r²SCAN with a U was typically a quarter of HSE06's. So it may be several times too narrow, though the only one that we could set against measurement was too wide."]}, "run_times": {"this_property": ["r²SCAN+U single point with electric field gradients (18 atoms, 240 k-points, spin-polarised): 81 s on 16 vCPUs (AMD EPYC).", "r²SCAN+U single point (18 atoms, 240 k-points, spin-polarised): 2.0 min on 16 vCPUs (AMD EPYC).", "Together these used 54 vCPU-minutes."]}}